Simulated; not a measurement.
{"formula": "Fe3Ga", "space_group": "Pm-3m", "property": "thermal expansion", "method": {"name": "the quasi-harmonic approximation to first order (Grüneisen's relation), by finite displacements in r²SCAN", "program": "The DFT code for the forces and stresses, with our own scripts for the phonons and their sums", "known_error": "In our test of r²SCAN on 24 metals, mostly elements, the mean coefficient near 300 K was typically 10% from the measured one, and nine in ten were within 27%."}, "notes": ["The phonons are frozen waves at 2 special wavevectors, in supercells of up to 16 atoms, with the crystal pulled and pushed by up to 0.8%.", "The modes and the stiffness are kept as at 0 K, so above 300 K a real crystal's coefficient usually rises further than these do.", "The full quasi-harmonic approximation, which lets the crystal soften as it swells, is no surer than the first order. Here the full approximation takes each frequency as a straight line in the strain. In our test on seven cubic crystals, a fifth to a third of its rise over the first-order value came from that simplification.", "In our test, a finer set of wavevectors typically moved the Grüneisen parameter of a group of modes by under 0.1, but by up to 0.4, and its mean frequency by up to 6%.", "The listed modes are at the volume of 0 K, and their Grüneisen parameters are for pressure from all sides. A single mode's is less sure than a group's, above all at a low frequency.", "Left out are defects, melting and other changes of phase, and any anharmonicity beyond the modes' shift with strain.", "The spins are held in their order of 0 K at every temperature, so the change of volume as that order is lost, as in Invar, is left out too, as is their heat capacity.", "In our test the first-order coefficient in plain r²SCAN was 15% too low for Ti, and 11% for Cu.", "In our test of r²SCAN on magnetic metals, the mean coefficient was 1% too high for Fe, 18% too high for Co, 19% too low for Ni (against values from memory), and 2.4 times the measured one for Cr, which is near its Néel point.", "A mean coefficient is over the directions, and at one temperature unless a range is named. The bulk moduli are Reuss's bound. Those at 0 and 300 K are the static lattice's at those temperatures' volumes, so they have only the softening that comes from swelling. The modes are grouped by frequency, and their Grüneisen parameters are weighted by heat capacity. Those, the thermal pressures and any compliances are at the volume of 0 K with zero-point motion, and the mean coefficient is the thermal pressure over three times the modulus there.", "Wavevectors q are in the reciprocal axes of the conventional cell.", "The remaining notes are on the crystal's structure and ground state.", "r²SCAN can give a metal moments that are too large, or that the real one lacks, and can choose the wrong order."], "caution": "The crystal's structure or ground state is in some doubt; see the notes after the results.", "structure": {"cell": {"a": 3.642}, "sites": [["Fe", "3c", 0, 0.5, 0.5], ["Ga", "1a", 0, 0, 0]], "relaxed_in": "r²SCAN", "starting_structure": "a measured one from the Crystallography Open Database"}, "values": {"mean_linear_expansion_at_300_K_1e-6_per_K": 12.6, "mean_linear_expansion_by_temperature_1e-6_per_K": {"100 K": 7.1, "200 K": 11.3, "300 K": 12.6, "400 K": 13.2, "500 K": 13.5, "700 K": 13.9, "1000 K": 14.4, "1300 K": 14.8}, "mean_linear_expansion_from_300_to_1000_K_1e-6_per_K": 13.8, "fully_quasi_harmonic_expansion_at_300_K_1e-6_per_K": 13.6, "electrons_part_of_expansion_1e-6_per_K": 0.4, "mean_gruneisen_parameter_at_300_K": 1.93, "mean_frequency_by_third_of_the_modes_cm-1": {"lowest": 136, "middle": 202, "highest": 270}, "gruneisen_parameter_by_third_of_the_modes": {"lowest": 1.9, "middle": 1.8, "highest": 2.0}, "part_of_mean_expansion_by_third_of_the_modes_1e-6_per_K": {"lowest": 4.3, "middle": 3.9, "highest": 4.0}, "thermal_pressure_at_300_K_MPa_per_K": 6.1, "zero_point_swelling_percent_of_volume": 0.57, "volume_at_300_K_Å3_per_atom": 12.23, "density_at_300_K_g_per_cm3": 8.05, "static_bulk_modulus_GPa": 167, "bulk_modulus_at_0_K_GPa": 162, "bulk_modulus_at_300_K_GPa": 156, "heat_capacity_at_constant_pressure_at_300_K_J_per_K_mol_atoms": 23.8, "specific_heat_at_300_K_J_per_g_K": 0.4, "electrons_part_of_heat_capacity_J_per_K_mol_atoms": 0.3, "calculated_wavevectors": [{"at": "q = (1/4, 1/4, 0)", "percent_of_zone": 50.0, "modes_as_cm-1_and_gruneisen_parameter": [[55, 2.5], [120, 1.9], [171, 1.91], [180, 1.69], [187, 1.86], [201, 1.84], [216, 1.67], [233, 1.81], [239, 1.99], [273, 1.91], [276, 1.95], [278, 1.91]]}, {"at": "q = (1/2, 1/4, 1/4)", "percent_of_zone": 50.0, "modes_as_cm-1_and_gruneisen_parameter": [[132, 2.1], [142, 1.8], [144, 1.6], [155, 1.8], [167, 1.7], [188, 1.69], [202, 1.87], [209, 2.04], [257, 2.08], [271, 2.0], [282, 2.01], [285, 2.04]]}]}, "measured": ["Measured: volume 12.45 Å³/atom (diffraction).", "Measured: volume 12.67 Å³/atom (diffraction)."], "ground_state": {"method": "r²SCAN", "program": "dft", "energy_above_hull_meV_per_atom": 0, "magnetic_order": "ferromagnetic"}, "notes_on_the_results": {"notes": ["The wavevectors were chosen by the learned potential PET-OMat, which gives 15.0 × 10⁻⁶/K for the mean coefficient, on a structure that the potential relaxed and DFT didn't. In our tests such a set typically missed a denser one's mean coefficient by 1%, and one time in ten by 4%.", "No mode at these wavevectors has a negative Grüneisen parameter.", "In DFT the crystal has no imaginary mode at the wavevectors that were calculated for these numbers, near the volume that zero-point motion gives it. The electrons are smeared by 0.25 eV, which can hide an instability that comes from states near the Fermi level. The crystal is stable throughout the zone in the learned potential PET-OMat, on a structure that the potential relaxed and DFT didn't.", "A separate calculation of its harmonic spectrum, by frozen waves, found no imaginary mode at its own wavevectors.", "The remaining notes are on the crystal's structure and ground state.", "Only estimates put some other structures of this formula higher, so one may still be lower. They rest partly on a stored DFT result in the DFT code's r²SCAN, and partly on a structure that a learned potential relaxed, and DFT didn't."]}, "run_times": {"this_property": ["The learned potential PET-OMat, relaxation, and quasi-harmonic phonons in supercells (4-atom unit cell): 43 s on 4 vCPUs (AMD EPYC).", "r²SCAN single point, 6 runs (4 atoms, 2,916 k-points, spin-polarised): 14 to 19 s each on 4 vCPUs (AMD EPYC), summing to 99 s.", "r²SCAN single point, 8 runs (16 atoms, spin-polarised): from 41 s (140 k-points) to 1.8 min (160 k-points) on 16 vCPUs, summing to 7.4 min.", "Together these used 2.1 vCPU-hours."]}}